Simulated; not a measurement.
{"formula": "LaMnCrO6", "space_group": "P-31c", "property": "effective masses", "method": {"name": "r²SCAN+U without spin–orbit coupling or phonons, as the bare bands' conductivity masses, averaged over each edge's carriers at 300 K", "program": "The DFT code and BoltzTraP2 26.3.1"}, "notes": ["A carrier's mass is the harmonic mean over directions.", "The distance to the next band is the least at one k-point, among the states within 0.1 eV of the edge.", "A density-of-states mass is that of one band with both spins which would hold as many carriers.", "The moments are held in their order, which a real crystal may have lost at 300 K. Another order, even of nearly the same energy, can halve or double a heavy mass.", "These masses can depend strongly on the U, and with the same U two codes differed by a quarter in one of our tests. Real carriers in such a crystal may hop as small polarons, which are left out.", "Coordinates of k are in the reciprocal axes of the conventional cell.", "The remaining notes are on the crystal's structure and ground state.", "In our tests on oxides, the gap in r²SCAN with a U missed measured ones by 0.5 eV on average, and was about as often too wide as too narrow.", "r²SCAN+U can choose the wrong magnetic order, or give one to a crystal that really has none."], "caution": "Some of these results are doubtful; see the notes after them.", "values": {"electron_mass_mₑ": 2.6, "electron_masses_by_direction_mₑ": {"in the ab plane": 2.6, "along c": 2.6}, "electron_density_of_states_mass_mₑ": 2.6, "effective_density_of_conduction_states_at_300_K_per_cm3": 1e+20, "conduction_bottom_at": "Γ", "distance_to_the_next_conduction_band_of_its_spin_eV": 0.0, "distance_to_the_conduction_bottom_of_the_other_spin_eV": 1.29, "hole_mass_mₑ": 5.1, "hole_masses_by_direction_mₑ": {"in the ab plane": 9.9, "along c": 2.6}, "hole_density_of_states_mass_mₑ": 9.0, "effective_density_of_valence_states_at_300_K_per_cm3": 6.8e+20, "valence_top_at": "near k = (0.25, 0.25, 0.19)", "distance_to_the_next_valence_band_of_its_spin_eV": 0.0, "distance_to_the_valence_top_of_the_other_spin_eV": 0.85}, "structure": {"cell": {"a": 4.962, "c": 10.302}, "sites": [["La", "2b", 0, 0, 0], ["Mn", "2c", "1/3", "2/3", 0.25], ["Cr", "2d", "2/3", "1/3", 0.25], ["O", "12i", 0.0031, 0.3865, 0.6477]], "relaxed_in": "r²SCAN+U (U = 1.7 eV on Mn and 1 eV on Cr)", "starting_structure": "a calculated one from the Open Quantum Materials Database"}, "ground_state": {"method": "r²SCAN+U", "program": "dft", "energy_above_hull_meV_per_atom": 67, "magnetic_order": "ferromagnetic"}, "notes_on_the_results": {"notes": ["Two bands of one spin meet at the conduction bottom.", "The gap of these bands, 0.61 eV, is well under HSE06's, 1.99, but HSE06 can overstate the gaps of such compounds, so either may be the nearer."], "on_the_method": {"known_error": "We have no test on magnets or on bands as narrow as its holes', whose masses depend strongly on the functional and the U, and whose real carriers often hop as small polarons."}}, "run_times": {"this_property": ["r²SCAN+U single point with band energies, 6 runs (18 atoms, 256 k-points, spin-polarised): from 16 s (bands at 2 k-points) to 51 s (bands at 320 k-points) on 16 vCPUs (AMD EPYC), summing to 3.5 min.", "BoltzTraP2, band interpolation and Boltzmann transport (18 atoms, 8 bands, 501 irreducible k-points): 7 s on 4 vCPUs (Intel Xeon).", "Together these used 57 vCPU-minutes."]}}